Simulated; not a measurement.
{"formula": "Ca4Ti4O11", "space_group": "Pm", "property": "spontaneous polarisation and its reversal", "method": {"name": "r²SCAN+U (U = 1.4 eV on Ti), with a search for a non-polar structure from which the Berry phase could be followed, at 0 K", "program": "The DFT code, with our own scripts for that search", "known_error": "The error of these figures isn't known, since our tests against measurement counted no such run."}, "notes": ["References were sought only in the cell of the crystal's magnetic order. An antipolar order that needs a larger cell wasn't tried, and could lie far lower, even below the crystal.", "The remaining notes are on the crystal's structure and ground state.", "r²SCAN+U can choose the wrong magnetic order, or give one to a crystal that really has none."], "caution": "Some of these results are doubtful; see the notes after them.", "structure": {"cell": {"a": 5.385, "b": 7.642, "c": 5.487, "beta": 89.99}, "sites": [["Ca", "1a", 0, 0, 0], ["Ca", "1a", 0.4689, 0, 0.5007], ["Ca", "1b", 0.4921, 0.5, 0.4305], ["Ca", "1b", 0.9818, 0.5, 0.9171], ["Ti", "2c", 0.4949, 0.2442, 0.9673], ["Ti", "2c", 0.9814, 0.2514, 0.4686], ["O", "1a", 0.566, 0, 0.9176], ["O", "1a", 0.9024, 0, 0.4242], ["O", "1b", 0.0658, 0.5, 0.48], ["O", "2c", 0.1887, 0.2098, 0.7407], ["O", "2c", 0.2721, 0.2178, 0.2378], ["O", "2c", 0.6953, 0.2949, 0.6672], ["O", "2c", 0.7653, 0.3033, 0.1663]], "relaxed_in": "r²SCAN+U (U = 1.4 eV on Ti)", "starting_structure": "a calculated one from the Open Quantum Materials Database"}, "values": {"spontaneous_polarisation_μC_per_cm2": null, "switching_barrier_upper_bound_meV_per_atom": null, "polar_well_depth_upper_bound_meV_per_atom": null, "ideal_switching_field_upper_bound_MV_per_cm": null}, "ground_state": {"method": "r²SCAN+U", "program": "dft", "energy_above_hull_meV_per_atom": 76, "magnetic_order": "antiferromagnetic"}, "notes_on_the_results": {"notes": ["No polarisation or barrier is given. The reference is a non-polar structure halfway to the reversed crystal, but it came out with no gap, or one under 0.15 eV, which in a magnet may be a failing of the calculation. Each atom is taken straight to a nearby place of its kind in the reversed copy, so routes on which a group turns far, and most on which layers slide, aren't tried.", "Relaxed with its symmetry held, the reference has space group P4/m, and came out 27.1 meV per atom above the crystal.", "With its own axes and origin, it has a = 5.386 Å and c = 7.758 Å, with Ca at 2e (0, 0.5, 0), Ca at 2f (0, 0.5, 0.5), Ti at 2g (0, 0, 0.2528), Ti at 2h (0.5, 0.5, 0.2504), O at 1a (0, 0, 0), O at 1b (0, 0, 0.5), O at 1c (0.5, 0.5, 0) and O at 8l (0.1975, 0.3057, 0.2559).", "This reference did relax, but we give no depth for the polar well where a calculation on its route failed or is in doubt.", "The search went on to far references, which take a large shear, or a shift of over 1.2 Å for some atom or 0.56 Å as a root mean square, but any that DFT was given couldn't be relaxed, or changed too far as it relaxed.", "The remaining notes are on the crystal's structure and ground state.", "Against the structure on which the magnetic orders were first compared, the lowest one's relaxation shifts atoms by up to 0.05 Å.", "Where a spin is spread over several atoms, as here, the gap in r²SCAN+U was mostly from a tenth to nearly all of HSE06's in our tests."]}, "run_times": {"this_property": ["r²SCAN+U relaxation, 7 runs (38 atoms): from 33 s (45 k-points, spin-polarised, 8 steps) to 2.3 min (45 k-points, spin-polarised, 14 steps) on 16 vCPUs (AMD EPYC), summing to 11 min."]}}